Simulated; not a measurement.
{"formula": "BP", "space_group": "F-43m", "property": "a dopant's or impurity's charge states, levels and formation energy", "of": {"defect": "interstitial O"}, "series": ["Guests between the atoms in BP (F-43m)", "O between the atoms in different crystals"], "results": {"r²SCAN": {"method": {"name": "r²SCAN supercell at one k-point, searched from several starting structures in PBEsol, corrected for its size, and set against HSE06's band edges, with the energies of the states that are stable or nearly so from a larger supercell of 128 atoms at four k-points", "program": "VASP 6.6.1 for the supercells and the alignment of the band edges, and our DFT code for the host's permittivities, gap in HSE06 and competing phases, with our own scripts for the search, the relaxations and the size correction", "known_error": "As it's run here, against 10 measured levels of interstitials (all in Si or Ge), this method was 0.08 eV off on average, or 7% of the gap (18% at worst), where guessing mid-gap is 27% off. Any that it didn't find in the gap (2) count as at its edge. That passed our mark. The tests of the method as it's run here weren't blind: the calculation, and our rules for which values count, were refined after results on those cases had been seen, though nothing was fitted to them. Formation energies were checked only for 8 interstitial 3d metals in Si, and were 0.43 eV (16%) from measured ones on average, and mostly too low.", "formation_energies": "They are VASP's, all raised by 0.11 eV, which is our DFT code's difference from it on single points at a charge of 0, each with its own elements. That is because VASP's PAW files here are lighter."}, "values": {"host_band_gap_in_HSE06_eV": 1.96, "stable_charges": [0], "further_charges_may_be_stable": true, "transition_levels": [], "formation_energy_with_fermi_level_at_valence_band_top_eV": {"0": 3.57}, "formation_energy_with_fermi_level_in_mid_gap_eV": 3.57, "growth_for_these_energies": {"favours_the_defect": "most", "chemical_potentials_from_elements_at_0_K_eV": {"O": -3.59}, "in_equilibrium_with": ["elemental P", "solid B₂O₃ from the Materials Project"]}}, "bader_charges": {"method": "Bader's partition of r²SCAN's density in our DFT code, on VASP's structures and spins, in units of e. They are usually much smaller than formal charges.", "by_the_cell's_charge": {"0": {"guest": -1.64, "nearest_neighbours": [{"element": "B", "count": 1, "mean_charge": 1.27, "in_the_perfect_crystal": 0.67}, {"element": "P", "count": 1, "mean_charge": 0.13, "in_the_perfect_crystal": -0.67}]}}}, "second_code": {"method": "Our DFT code repeated the stable states in r²SCAN as single points on VASP's structures and spins, with its own PAW files and its own energies of the elements. It then searched each for a lower electronic state, with the spin free and the atoms held. The structures, the band edges, any change in a larger supercell and any hydrogen-like estimate are taken from the first calculation, so those aren't checked.", "formation_energy_from_the_elements_in_mid_gap": {"VASP_eV": -0.13, "dft_eV": -0.02, "difference_as_percent": 85.2}, "search_by_charge": {"0": "It found no state more than 0.05 eV lower."}}}, "HSE06": {"method": {"name": "HSE06 supercell at one k-point, with the atoms relaxed from where r²SCAN left them after a search in PBEsol, and corrected for its size, with r²SCAN's changes of energy in a larger supercell of 128 atoms at four k-points", "program": "Our DFT code, after the semilocal runs in VASP 6.6.1, with our own scripts for the search, the relaxations and the size correction", "known_error": "As it's run here, against 9 measured levels of interstitials (all in Si or Ge), this method was 0.13 eV off on average, or 12% of the gap (28% at worst), where guessing mid-gap is 26% off. Any that it didn't find in the gap (2) count as at its edge. That missed our pass mark, since it lacked over a fifth of the levels. It gave no value for 1 more. The tests of the method as it's run here weren't blind: the calculation, and our rules for which values count, were refined after results on those cases had been seen, though nothing was fitted to them."}, "values": {"host_band_gap_eV": 1.96, "stable_charges": [0], "further_charges_may_be_stable": true, "transition_levels": []}}, "DD-RSH-CAM": {"method": {"name": "DD-RSH-CAM supercell at one k-point, with the atoms relaxed from where r²SCAN left them after a search in PBEsol, and corrected for its size, with r²SCAN's changes of energy in a larger supercell of 128 atoms at four k-points", "program": "Our DFT code, after the semilocal runs in VASP 6.6.1, with our own scripts for the search, the relaxations and the size correction", "known_error": "As it's run here, against 9 measured levels of interstitials (all in Si or Ge), this method was 0.23 eV off on average, or 20% of the gap (54% at worst), and mostly too high, where guessing mid-gap is 26% off. Any that it didn't find in the gap (2) count as at its edge. That missed our pass mark, since it lacked over a fifth of the levels. It gave no value for 1 more. The tests of the method as it's run here weren't blind: the calculation, and our rules for which values count, were refined after results on those cases had been seen, though nothing was fitted to them."}, "values": {"host_band_gap_eV": 1.95, "stable_charges": [0], "further_charges_may_be_stable": true, "transition_levels": []}}}, "agreement": "The functionals r²SCAN, HSE06 and DD-RSH-CAM agree that this defect stays neutral, with no donor or acceptor level. Further charges may be stable in each. These results aren't independent: the hybrids start from r²SCAN's structures and spins, or from each other's, and try no other charge, and r²SCAN takes HSE06's band edges.", "formation_energy_from_the_elements_in_mid_gap": {"about": "The guest comes from its element at 0 K, and any atom that it replaces returns to its own, so no compound limits their chemical potentials. The Fermi level is in the middle of HSE06's gap, and each method has its own lowest charge there. The elements have r²SCAN's structures and magnetic orders in each method, but for weak moments and moves worth under 0.05 eV, and any change that r²SCAN found in a larger supercell is added in each. Unless it's noted otherwise, the r²SCAN and rev-vdW-DF2 values are VASP's, shifted by our DFT code's difference from it on single points in r²SCAN. The HSE06 value comes from the same code and supercells as its levels, with no dispersion forces. The rev-vdW-DF2 value comes from single points in VASP on r²SCAN's structures and spins, at each charge within 0.5 eV of the lowest in r²SCAN. HSE06's and rev-vdW-DF2's formation energies haven't been checked against measurements.", "r²SCAN": {"program": "VASP, shifted towards our DFT code", "charge": 0, "energy_eV": -0.02}, "HSE06": {"program": "our DFT code", "charge": 0, "energy_eV": 0.05, "by_charge_with_fermi_level_at_valence_band_top_eV": {"0": 0.05}}, "rev-vdW-DF2": {"program": "VASP, shifted towards our DFT code", "charge": 0, "energy_eV": -0.11}, "agreement": {"on_the_sign": "too near zero to tell", "spread_eV": 0.16}}, "explaining_quantities": {"about": "These are for the first supercell, and the charges that came out stable, except those whose energy is only an estimate. Each functional relaxes from the last one's structure, and stops once it's predicted to gain under 8 meV more (16 in r²SCAN, after its first step), so distances may be a few hundredths of an Å off its own minimum, or still the last one's. One k-point can split bonds that should be equal, by as much as 6% for a soft centre in a narrow gap, and so a splitting of that size doesn't show a real distortion. A guest's move off its site may be false too. Orbitals are Kohn–Sham ones at the supercell's one k-point, which misses the band edges, and count from that functional's own valence-band top with no correction for the cell's charge, so they aren't transition levels. The nearest atoms needn't all be bonded.", "host_band_edges_on_r²SCAN's_structure_with_the_mean_potentials_aligned": {"r²SCAN": {"valence_band_top_eV": 0.0, "conduction_band_bottom_eV": 1.44}, "HSE06": {"valence_band_top_eV": -0.38, "conduction_band_bottom_eV": 1.58}}, "host_static_permittivity_in_r²SCAN_principal_values": [8.8, 8.8, 8.8], "r²SCAN": {"moments_and_shares": "within VASP's atomic spheres", "by_charge": {"0": {"nearest_atoms_Å": {"B": [1.38, 2.49], "P": [1.56, 2.25]}, "largest_move_of_a_host_atom_Å": 0.41, "the_cell's_moment_μB": 0, "highest_filled_orbital": {"eV": -0.41, "percent_on_the_guest": 0}, "lowest_empty_orbital": {"eV": 2.11, "percent_on_the_guest": 2}}}}, "HSE06": {"moments_and_shares": "Hirshfeld's and Voronoi's, in our DFT code", "by_charge": {"0": {"nearest_atoms_Å": {"B": [1.38, 2.49], "P": [1.55, 2.26]}, "largest_move_of_a_host_atom_Å": 0.42, "the_cell's_moment_μB": 0, "highest_filled_orbital": {"eV": -0.49, "percent_on_the_guest": 0}, "lowest_empty_orbital": {"eV": 2.66, "percent_on_the_guest": 1}}}}, "DD-RSH-CAM": {"moments_and_shares": "Hirshfeld's and Voronoi's, in our DFT code", "by_charge": {"0": {"nearest_atoms_Å": {"B": [1.38, 2.49], "P": [1.55, 2.25]}, "largest_move_of_a_host_atom_Å": 0.41, "the_cell's_moment_μB": 0, "highest_filled_orbital": {"eV": -0.49, "percent_on_the_guest": 0}, "lowest_empty_orbital": {"eV": 2.65, "percent_on_the_guest": 1}}}}}, "structure": {"host": {"relaxed_in": "r²SCAN", "relaxed_by": "our DFT code", "cell": {"a": 4.536}, "sites": [["B", "4a", 0, 0, 0], ["P", "4c", 0.25, 0.25, 0.25]], "starting_structure": "a measured one from the Crystallography Open Database"}, "defect_in_r²SCAN": {"supercell_vectors_Å": [[-6.804, 0.0, 6.804], [0.0, 6.804, 6.804], [-6.804, 6.804, 0.0]], "the_16_nearest_atoms_from_the_guest_by_charge_Å": {"0": [["B", -0.5, -0.55, -1.17], ["P", 1.09, 1.05, 0.37], ["P", -1.56, -1.61, 0.07], ["B", -0.21, 2.07, 1.36], ["B", 2.11, -0.26, 1.35], ["P", -1.44, 0.8, -2.19], ["P", 0.85, -1.48, -2.18], ["B", -2.53, -0.33, 1.23], ["P", -1.38, 0.82, 2.36], ["B", -0.29, -2.58, 1.23], ["P", 0.86, -1.42, 2.36], ["B", 2.0, 1.95, -1.01], ["B", -2.52, 1.94, -0.99], ["P", -1.37, 3.09, 0.14], ["B", 1.99, -2.56, -0.99], ["P", 3.13, -1.42, 0.13]]}}}, "notes": {"on all the methods": ["Charges from 0 to −2 were calculated, in a supercell of 54 atoms whose images lie 9.6 Å apart. There, at one mean-value k-point, away from Γ, VASP relaxed 25 defect structures with PBEsol, and then, with r²SCAN, the best at each charge that the defect held. A relaxation stops, often at its first step in the second functional, once it is predicted to gain under 4 meV more in the first or 8 meV in the second (16 after its first step), and that gain is counted. One that runs out of steps may have up to 50 meV left. The size correction (after Kumagai and Oba) uses a static permittivity of 8.8. Of the structures in PBEsol, 12 began from random places, at a charge of 0. Where PBEsol left other forms near the best there, the lowest few were relaxed in r²SCAN too. Last, two in PBEsol began from the best structure of a nearby charge. That stage found no clearly lower state that is counted. Since the first supercell's size can decide between close structures, one more of them, at a charge of 0, was relaxed in r²SCAN in a larger one too. No clearly lower state came of that.", "No run was made at a positive charge, since the search stops where PBEsol shows no level of the defect's own for more holes, so such a state isn't ruled out.", "Only its likeliest places and some random ones were calculated, so a lower one may have been missed.", "A guest that takes a host atom's site, and leaves that atom between the others, can count as this defect too, but the search often misses such forms. The values aren't compared with those of the two as separate defects, which may cost less.", "Only the nearest neighbours are listed, so longer bonds may be left out.", "Every value leaves out spin–orbit coupling, which in r²SCAN hardly changes the host's gap.", "The host was relaxed with its symmetry kept. On a coarser k-mesh that both codes took, VASP's gap with the supercell's PAW files differs from our DFT code's in HSE06 by −0.009 eV (−0.5%), and in DD-RSH-CAM by +0.012 eV (+0.6%).", "DD-RSH-CAM's share of exact exchange comes from the electronic permittivity in r²SCAN, and wasn't made self-consistent. Fitted to the screening in the random-phase approximation on r²SCAN's bands, its inverse range is 1.42 Å⁻¹.", "The search can still miss a lower structure. In 91 settled defects of a random sample, twelve further random starting structures at each charge that they held lowered the least energy at some Fermi level by over 0.1 eV in 11, in r²SCAN's first supercell. The median of those falls was 0.4 eV (17% of the gap), and the largest 1.9 eV. Counting unstable charges too, 27 of 424 states fell by over 0.1 eV. This record's values include no such further random structures.", "To scale any error here, 0.1 eV is 5.1% of this crystal's gap in HSE06. The tests and other runs of ours that the methods' notes cite mostly used earlier builds of the programs."], "on r²SCAN": ["Aligned by the mean electrostatic potential, HSE06's valence-band top lies 0.38 eV below r²SCAN's, and its conduction-band bottom 0.14 eV above r²SCAN's, whose gap is 1.44 eV with the supercell's settings. Unless it is said below, a deep level stays put while those edges move, so its depth changes by that edge's shift.", "With r²SCAN, VASP also relaxed the states that are stable or nearly so in a larger supercell, of 128 atoms whose images lie 12.8 Å apart, and corrected them likewise. That changed their energies by +0.27 eV at 0. In that cell they and the perfect crystal were last relaxed with four k-points in place of one, which by itself changed their energies by up to 0.08 eV. The results include those changes, while the structures are the first cell's. Any other charge takes the change of the nearest one that was repeated. Counting from the valence-band top, the first cell alone gave no level in the gap. A still larger cell might move the formation energy by up to as much again, either way.", "The defect is neutral at every Fermi level, with no level in the gap.", "At a charge of 0, it has 1 B at 1.38 Å and 1 P at 1.56 Å.", "From its element at 0 K, whatever else that would form, it costs 3.59 eV less.", "With the Fermi level at the valence-band top, the formation energy is 9.57 eV at a charge of −1 and 11.22 eV at −2. By these runs those charges are never stable, and in a larger cell the defect may not keep them.", "O₂ is taken as no richer than at 1000 K and 1 bar, and all else is at 0 K.", "The chemical potentials rest on energies at 0 K in r²SCAN, by our DFT code, of the elements, the host and any competing phases, each relaxed within its symmetry and searched for lower magnetic states in small cells. Those phases were picked from lists of known and predicted crystals by earlier calculations and learned potentials' estimates, so one may have been missed. Unmeasured cells that seem to be only the host with a little of the guest weren't counted."], "on HSE06": ["Our DFT code then relaxed the perfect cell and three of the defect's structures in HSE06, on the same lattice. The perfect cell's atoms hardly moved. The valence-band top is the perfect cell's highest level, moved by HSE06's step from its k-point to the true top, and the gap of 2.0 eV is HSE06's by our DFT code.", "At each structure's end our DFT code searched for a lower electronic state, with the net spin free. The atoms were held in that search, so it can miss a state that is lower only once they have moved. For the states that count it found none more than 0.03 eV lower.", "With r²SCAN, VASP also relaxed the states that are stable or nearly so in a larger supercell, of 128 atoms whose images lie 12.8 Å apart, and corrected them likewise. That changed their energies by +0.27 eV at 0. In that cell they and the perfect crystal were last relaxed with four k-points in place of one, which by itself changed their energies by up to 0.08 eV. HSE06 wasn't run in that cell, and its energies at those charges are given the same changes. Any other charge takes the change of the nearest one that was repeated.", "The defect is neutral at every Fermi level, with no level found in the gap. No positive state was found to be stable in the gap. No negative state was found to be stable in the gap.", "Counting from the valence-band top, the study from r²SCAN's energies, in the same gap, has no level in the gap.", "At a charge of 0, it has 1 B at 1.38 Å and 1 P at 1.55 Å.", "The defect's own relaxation in HSE06 gained 0.01 eV at 0, 0.01 eV at −1 and 0.01 eV at −2."], "on DD-RSH-CAM": ["Our DFT code then relaxed the perfect cell and three of the defect's structures in DD-RSH-CAM, on the same lattice. The perfect cell's atoms hardly moved. The valence-band top is the perfect cell's highest level, moved by DD-RSH-CAM's step from its k-point to the true top, and the gap of 2.0 eV is DD-RSH-CAM's by our DFT code. DD-RSH-CAM's share of exact exchange falls from 100% at short range to 11% at long range, which is the inverse of the crystal's electronic permittivity, and is half way between at 0.3 Å.", "At each structure's end our DFT code searched for a lower electronic state, with the net spin free. The atoms were held in that search, so it can miss a state that is lower only once they have moved. For the states that count it found none more than 0.03 eV lower.", "With r²SCAN, VASP also relaxed the states that are stable or nearly so in a larger supercell, of 128 atoms whose images lie 12.8 Å apart, and corrected them likewise. That changed their energies by +0.27 eV at 0. In that cell they and the perfect crystal were last relaxed with four k-points in place of one, which by itself changed their energies by up to 0.08 eV. DD-RSH-CAM wasn't run in that cell, and its energies at those charges are given the same changes. Any other charge takes the change of the nearest one that was repeated.", "The defect is neutral at every Fermi level, with no level found in the gap. No positive state was found to be stable in the gap. No negative state was found to be stable in the gap.", "Counting from the valence-band top, the study from r²SCAN's energies, in HSE06's gap of 2.0 eV, has no level in the gap.", "At a charge of 0, it has 1 B at 1.38 Å and 1 P at 1.55 Å.", "The defect's own relaxation in DD-RSH-CAM gained 0.01 eV at 0, 0.02 eV at −1 and 0.02 eV at −2."]}, "run_times": ["HSE06 single point, with a search for lower states, in our DFT code (54 atoms): 88 s on 8 vCPUs (AMD EPYC).", "HSE06 relaxation, with a search for lower states, in our DFT code, 4 runs (54 to 55 atoms): 37 to 471 s each on 8 vCPUs (AMD EPYC).", "HSE06 band edges of the host in our DFT code (2 atoms): 6 s on 16 vCPUs (AMD EPYC).", "DD-RSH-CAM single point, with a search for lower states, in our DFT code (54 atoms): 183 s on 8 vCPUs (AMD EPYC).", "DD-RSH-CAM relaxation, with a search for lower states, in our DFT code, 4 runs (54 to 55 atoms): 42 to 518 s each on 8 vCPUs (AMD EPYC).", "DD-RSH-CAM band edges of the host in our DFT code (2 atoms): 7 s on 16 vCPUs (AMD EPYC).", "HSE06 single point of a reference in our DFT code (2 atoms): 10 s on 8 vCPUs (AMD EPYC).", "r²SCAN single point, with a search for lower states, in our DFT code, 2 runs (54 to 55 atoms): 24 to 31 s each on 8 vCPUs (AMD EPYC).", "r²SCAN single point of a reference in our DFT code (2 atoms): 9 s on 8 vCPUs (AMD EPYC)."]}